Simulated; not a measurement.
{"formula": "KTcF8", "space_group": "P4/nmm", "property": "electric field gradients and quadrupole couplings", "method": {"name": "r²SCAN", "program": "dft", "known_error": "In our tests on 74 crystals, 83 quadrupole couplings of various elements lay typically 10% from the measured ones, and within 25% four times in five, though small ones can be far off."}, "notes": ["The gradients are for atoms at rest. Vzz is the tensor's principal value of largest size. A coupling is the size of eQVzz/h, for the isotope's tabulated quadrupole moment Q (Stone, IAEA, INDC(NDS)-0833, 2021). A site's number counts its element's sites in the structure's order.", "The remaining notes are on the crystal's structure and ground state.", "The gap of a halide in r²SCAN is typically 25 to 35% too narrow, by our tests."], "values": {"sites": {"K": {"Vzz_1e21_V_per_m2": 1.27, "asymmetry": 0.0, "Vzz_axis": "along c", "isotope": "39K", "quadrupole_coupling_size_MHz": 1.85, "highest_NQR_line_MHz": 0.924}, "Tc": {"Vzz_1e21_V_per_m2": 10.2, "asymmetry": 0.0, "isotope": "99Tc", "quadrupole_coupling_size_MHz": 31.7, "highest_NQR_line_MHz": 5.28}, "F1": {"Vzz_1e21_V_per_m2": 20.2, "asymmetry": 0.42}, "F2": {"Vzz_1e21_V_per_m2": 20.2, "asymmetry": 0.26}}}, "structure": {"origin_choice": 2, "cell": {"a": 7.306, "c": 4.929}, "sites": [["K", "2a", 0.75, 0.25, 0], ["Tc", "2c", 0.25, 0.25, 0.3923], ["F", "8i", 0.25, 0.0309, 0.5949], ["F", "8j", 0.0962, 0.0962, 0.1795]], "relaxed_in": "r²SCAN", "starting_structure": "a guess, made by putting other elements into another crystal's structure, and relaxing or resizing it with learned potentials"}, "ground_state": {"method": "r²SCAN", "program": "dft", "energy_above_hull_meV_per_atom": 0, "magnetic_order": "none"}, "run_times": {"this_property": ["r²SCAN single point with electric field gradients (20 atoms, 144 k-points): 20 s on 4 vCPUs (Intel Xeon)."]}}